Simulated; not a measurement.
{"formula": "K3Ag3As2", "space_group": "R-3m", "property": "point defect", "of": {"defect": "C on As's site"}, "method": {"name": "r²SCAN+rVV10 supercell at one k-point, searched from several starting structures in PBEsol, corrected for its size, and set against HSE06's band edges", "program": "VASP 6.6.1, with our DFT code for the band edges and the permittivity, and pydefect 0.10.1 for the correction", "known_error": "Twenty-four acceptors' levels were 0.26 eV from measured ones on average, and mostly too deep; formation energies were 0.5 eV off for Schottky and Frenkel pairs, nearly all in halides, and a like calculation of neutral oxygen vacancies was 0.8 eV off."}, "notes": ["Charges from +3 to −1 were calculated, in a supercell of 48 atoms whose images lie 11.5 Å apart. There, at one mean-value k-point, away from Γ, VASP relaxed 17 defect structures with PBEsol, and then, with r²SCAN+rVV10, the best at each charge that the defect held. A relaxation stops, often at its first step in the second functional, once it is predicted to gain under 4 meV more in the first or 8 meV in the second, and that gain is counted. One that runs out of steps may have up to 50 meV left. The size correction (after Kumagai and Oba) uses a static permittivity of 11.6 to 11.9 by axis.", "The remaining notes are on the crystal's structure and ground state.", "The gap in r²SCAN+rVV10 is typically 20 to 30% too narrow, by our tests."], "caution": "Some of these results are doubtful; see the notes after them.", "structure": {"cell": {"a": 5.909, "c": 21.313}, "sites": [["K", "3a", 0, 0, 0], ["K", "6c", 0, 0, 0.4089], ["Ag", "9d", 0.5, 0, 0.5], ["As", "6c", 0, 0, 0.2557]], "relaxed_in": "r²SCAN+rVV10", "starting_structure": "a measured one from the Crystallography Open Database"}, "values": {"host_band_gap_eV": 1.64, "stable_charges": [1, 0, -1], "transition_levels": [{"charges": "+1/0", "above_valence_band_eV": 0.31, "below_conduction_band_eV": 1.33}, {"charges": "0/-1", "above_valence_band_eV": 1.04, "below_conduction_band_eV": 0.59}], "formation_energy_with_fermi_level_at_valence_band_top_eV": {"+2": 4.24, "+1": 3.71, "0": 4.01, "-1": 5.06}, "formation_energy_with_fermi_level_in_mid_gap_eV": 4.01, "growth_for_these_energies": {"favours_the_defect": "most", "chemical_potentials_from_elements_at_0_K_eV": {"C": 0.0, "As": -0.92}, "in_equilibrium_with": ["elemental Ag", "elemental C", "solid K₂AgAs from the Materials Project"]}, "unpaired_electrons": {"+1": null, "0": 1, "-1": 0}, "capture_of_a_carrier": {"charge_before": -1, "captures": "hole", "zero_phonon_line_eV": 1.04, "relaxation_energy_eV": 0.27, "mean_phonon_energy_meV": 28, "huang_rhys_factor": 9.6, "classical_barrier_to_nonradiative_capture_eV": 0.57, "emission_peak_if_radiative_eV": 0.78, "emission_width_at_300_K_eV": 0.29}}, "ground_state": {"method": "r²SCAN+rVV10", "program": "our DFT code", "energy_above_hull_meV_per_atom": 0, "magnetic_order": "none"}, "notes_on_the_results": {"notes": ["Aligned by the mean electrostatic potential, HSE06's valence-band top lies 0.26 eV below r²SCAN+rVV10's, and its conduction-band bottom 0.10 eV above r²SCAN+rVV10's, whose gap is 1.28 eV with the supercell's settings. Unless it is said below, a deep level stays put while those edges move, so its depth changes by that edge's shift.", "At a charge of −1, it has 3 Ag at 2.15 Å and 4 K at 3.23 to 3.30 Å, where As had 3 Ag at 2.55 Å and 4 K at 3.27 to 3.41 Å, and lies 0.4 Å off the site. At a charge of 0, with one unpaired electron and 48% of the atoms' spin on one C, it has 3 Ag at 2.09 Å and 3 K at 3.34 to 3.38 Å, where As had 3 Ag at 2.55 Å and 4 K at 3.27 to 3.41 Å (of which 1 K is now 3.60 Å away), and lies 0.6 Å off the site. At a charge of +1, it has 3 Ag at 2.04 Å and 3 K at 3.45 Å, where As had 3 Ag at 2.55 Å and 4 K at 3.27 to 3.41 Å (of which 1 K is now 3.96 Å away), and lies 0.8 Å off the site.", "At a charge of −1 the defect can capture a hole from the valence-band top, which frees 1.04 eV. The atoms then move, by 2.5 amu^½ Å in mass-weighted distance, and give 0.27 eV to phonons, so the emission peaks at 0.78 eV. Of that relaxation, 0.09 eV is the correction for the cell's size, mostly for the ions' polarisation beyond it. The motion and its forces are only those within the cell. By the forces that set off that motion, the phonons' mean energy is 28 meV, and so the Huang–Rhys factor is 9.6. That makes the band 0.20 eV wide at half its height in the cold, and 0.29 eV at 300 K. The two states' parabolas cross 0.57 eV up, which is the classical barrier to capture without light. Any error in HSE06's gap passes into these energies. Stiff modes rule the phonons' mean energy, so the Huang–Rhys factor is a lower bound. In our tests in GaN, this method's emission peaks were 0.15 to 0.9 eV too low.", "The spin isn't settled, since with two unpaired electrons the charge of +1 lies only about 0.11 eV higher than with none.", "These numbers aren't settled, and are only for information. With the Fermi level at the valence-band top, the formation energy came out at 4.72 eV at a charge of +3.", "At a charge of +2, where it isn't stable, the last carriers may be the band's own, which only so small a cell holds near the defect. Each charge's spin was chosen at a k-point that splits degenerate levels, and in PBEsol unless another came close there, so a higher one may be the true one. Only the nearest neighbours are listed, so longer bonds may be left out."]}, "run_times": {"this_property": ["Our DFT code, r²SCAN single point, 2 runs (8 atoms): 6 s (50 k-points) and 6 s (196 k-points) on 4 vCPUs (AMD EPYC).", "Our DFT code, r²SCAN single point with band energies, 2 runs (8 atoms, 50 k-points): 4 s (bands at 12 k-points) and 7 s (bands at 48 k-points) on 4 vCPUs (AMD EPYC).", "Our DFT code, HSE06 single point with band energies (8 atoms, 108 k-points, bands at 2 k-points): 78 s on 16 vCPUs (AMD EPYC).", "Our DFT code, r²SCAN single point with band energies (8 atoms, 108 k-points, bands at 4 k-points): 8 s on 4 vCPUs (AMD EPYC).", "Our DFT code, r²SCAN DFPT Γ-point phonons, permittivity and Born charges with their ground state (8 atoms, 128 k-points, further k-points of its own for the field's response): 62 s on 16 vCPUs (AMD EPYC).", "pydefect, finite-size charge corrections, 24 runs: 2 to 3 s each on 4 vCPUs (Intel Xeon), summing to 53 s.", "Its runs, timed or not, include those on the perfect crystal, and any on an element, but not those behind its hull of competing phases."]}}